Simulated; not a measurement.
{"formula": "ZnPt2AuO6", "space_group": "Cmmm", "property": "Bader charges", "method": {"name": "r²SCAN, with Bader's analysis of the density", "program": "our DFT code", "known_error": "In our tests on over 100 crystals, our DFT code's and VASP's mean charges of an element differed by 0.01 e in the median, and by about 0.3 e at most, in perchlorates, where our DFT code's match a calculation with all the electrons."}, "notes": ["Sites are numbered by element in the order of the structure's list, and are given only where an element's atoms differ by 0.05 e or more.", "A Bader charge is not an oxidation state: in a salt it's usually smaller, and in an alloy it also counts how the atoms share the space.", "Our own script averages the atoms' charges, and gives any maximum of the density on a bond between two like atoms of a non-metal or metalloid to those atoms.", "Electrons between the atoms, as in an electride, count as an atom's unless the density has a maximum there.", "The values leave out spin–orbit coupling."], "values": {"mean_charges_e": {"Zn": 1.37, "Pt": 1.5, "Au": 1.11, "O": -0.91}, "charges_of_unlike_sites_e": {"O1": -0.98, "O2": -0.88}, "mean_basin_volumes_Å3": {"Zn": 9.9, "Pt": 13.7, "Au": 17.1, "O": 10.3}}, "structure": {"cell": {"a": 7.059, "b": 10, "c": 3.295}, "sites": [["Zn", "2a", 0, 0, 0], ["Pt", "4f", 0.25, 0.25, 0.5], ["Au", "2b", 0.5, 0, 0], ["O", "4j", 0, 0.1472, 0.5], ["O", "8p", 0.211, 0.3685, 0]], "relaxed_in": "r²SCAN", "starting_structure": "a calculated one, made by putting other elements into a structure from the Materials Project or the Crystallography Open Database and relaxing it with the learned potential PET-OMat"}, "ground_state": {"method": "r²SCAN", "program": "our DFT code", "energy_above_hull_meV_per_atom": 72, "magnetic_order": "none"}, "run_times": {"this_property": ["Our DFT code, r²SCAN single point with Bader charges (10 atoms, 768 k-points): 37 s on 4 vCPUs (AMD EPYC)."]}}